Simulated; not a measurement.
{"formula": "YSc5Pd4", "space_group": "P4/mmm", "property": "electric field gradients and quadrupole couplings", "method": {"name": "r²SCAN", "program": "dft", "known_error": "In our tests on 74 crystals, none a known magnet or with a U, 83 quadrupole couplings lay typically 10% from the measured ones, but small ones can be far off, and in four salts with nearly degenerate d orbitals Fe's Mössbauer splittings were mostly 1.6 to 3 times too large."}, "caution": "Some of these results are doubtful; see the notes after them.", "structure": {"cell": {"a": 3.314, "c": 18.256}, "sites": [["Y", "1a", 0, 0, 0], ["Sc", "1d", 0.5, 0.5, 0.5], ["Sc", "2h", 0.5, 0.5, 0.1427], ["Sc", "2h", 0.5, 0.5, 0.3204], ["Pd", "2g", 0, 0, 0.2307], ["Pd", "2g", 0, 0, 0.4099]], "relaxed_in": "r²SCAN", "starting_structure": "a calculated one from the Alexandria database"}, "values": {"sites": null}, "ground_state": {"method": "r²SCAN", "program": "dft", "energy_above_hull_meV_per_atom": 65, "magnetic_order": "antiferromagnetic"}, "notes_on_the_results": {"notes": ["The run for the nuclei lost most of the crystal's weak moments, so its values aren't those of the magnetic state.", "The gradients are for atoms at rest. Vzz is the tensor's principal value of largest size, in 10²¹ V/m², and η its asymmetry. C_Q is the size of eQVzz/h, for ⁴⁵Sc, which has spin 7/2 and Q = −220 mb (Stone, IAEA, INDC(NDS)-0833, 2021). A site's number counts its element's sites in the structure's order. None is given as a value, since a gradient at Sc didn't settle.", "The gradient at Sc1 didn't settle, since its Vzz of about +0.10 changes by 0.21 on a coarser mesh of k-points.", "At Sc2, Vzz = −0.49 along c and η = 0.28, so ⁴⁵Sc has C_Q = 2.58 MHz and its highest NQR line at 0.548 MHz. A coarser mesh of k-points changes it by 7%.", "The gradient at Sc3 didn't settle, since its Vzz of about +0.18 changes by 0.13 on a coarser mesh of k-points.", "Vzz at other sites: Y −5.86, Pd1 −0.44, Pd2 −0.96. Vzz at Pd2 is unsure, since it changes much with the k-points.", "At another element's site that isn't called unsure, a coarser mesh of k-points may change the gradient by up to a quarter, or by 0.04 × 10²¹ V/m² where it is small.", "The remaining notes are on the crystal's structure and ground state.", "DFT often gives a metal weak moments that the real one lacks, so this one's may not be real.", "In its magnetic order, a distortion strains the crystal by up to 0.2%, which is averaged out in the structure that is given."]}, "run_times": {"this_property": ["r²SCAN single point with electric field gradients, 2 runs (40 atoms, spin-polarised): 4.1 min (80 k-points) and 6.1 min (128 k-points) on 16 vCPUs (AMD EPYC)."]}}